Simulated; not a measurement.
{"formula": "Mn2ZrNbO8", "space_group": "Cmmm", "property": "band gap", "method": {"name": "HSE06, without phonons or spin–orbit coupling", "program": "dft", "known_error": "In our tests HSE06 left no gap in two magnets that are measured to have one of about 1 eV or more."}, "notes": ["The calculation keeps the crystal's symmetry, so it could miss a gap that needs orbitals or charges to order, or atoms to pair.", "The remaining notes are on the crystal's structure and ground state.", "r²SCAN+U can choose the wrong magnetic order, or give one to a crystal that really has none."], "caution": "The crystal's structure or ground state is in some doubt; see the notes after the results.", "structure": {"cell": {"a": 6.557, "b": 6.653, "c": 6.107}, "sites": [["Mn", "4k", 0, 0, 0.2511], ["Zr", "2b", 0.5, 0, 0], ["Nb", "2c", 0.5, 0, 0.5], ["O", "4g", 0.1815, 0, 0], ["O", "4h", 0.1901, 0, 0.5], ["O", "8n", 0, 0.3016, 0.2616]], "relaxed_in": "r²SCAN+U (U = 1.7 eV on Mn)", "starting_structure": "a calculated one from the Alexandria database"}, "values": {"band_gap_eV": 0.0, "sizes_of_the_largest_moments_within_atomic_spheres_μB": {"Mn": 3.07}}, "ground_state": {"method": "r²SCAN+U", "program": "dft", "energy_above_hull_meV_per_atom": 86, "band_gap_eV": 0.0, "magnetic_order": "antiferromagnetic"}, "notes_on_the_results": {"notes": ["The remaining notes are on the crystal's structure and ground state.", "The ground state's Fermi level lies about 0.7 eV above a gap of about 0.5 eV, with 1 electron between them for every 12 atoms.", "The crystal comes out as a metal with its U, which suits insulators: a U favours moments, and an order of charges or orbitals that would open a gap can be missed."]}, "run_times": {"this_property": ["HSE06 single point with band energies, 2 runs (12 atoms, 108 k-points, bands at 4 k-points, spin-polarised): 44 to 51 s each on 16 vCPUs (AMD EPYC).", "PBEsol+U single point, 2 runs (12 atoms, 3×3×3 k-mesh, spin-polarised): 5 s each on 4 vCPUs (AMD EPYC).", "PBEsol+U search for the lowest filling of the orbitals (12 atoms, 3×3×3 k-mesh, spin-polarised, light settings): 29 s on 4 vCPUs (AMD EPYC).", "Together these used 28 vCPU-minutes."]}}